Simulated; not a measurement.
{"formula": "K2Ni2TeO6", "space_group": "C2/m", "property": "effective masses", "method": {"name": "r²SCAN+U without spin–orbit coupling or phonons, as the bare bands' conductivity masses, averaged over each edge's carriers at 300 K", "program": "The DFT code and BoltzTraP2 26.3.1"}, "notes": ["A carrier's mass is the harmonic mean over directions.", "The distance to the next band is the least at one k-point, among the states within 0.1 eV of the edge.", "The moments are held in their order, which a real crystal may have lost at 300 K. Another order, even of nearly the same energy, can halve or double a heavy mass.", "Values are capped at 50 mₑ. A heavier mass is only rough, and the interpolation's noise can make it far too light.", "These masses can depend strongly on the U, and with the same U two codes differed by a quarter in one of our tests. Real carriers in such a crystal may hop as small polarons, which are left out.", "The remaining notes are on the crystal's structure and ground state.", "In our tests on oxides of divalent Mn or Ni, the gap in r²SCAN with a U was mostly too narrow, by up to 1.8 eV.", "r²SCAN+U can choose the wrong magnetic order, or give one to a crystal that really has none."], "caution": "Some of these results are doubtful; see the notes after them.", "values": {"electron_mass_mₑ": 0.52, "electron_masses_by_direction_mₑ": {"at 5° from the normal to the ab plane": 0.62, "across that direction": 0.48}, "electron_density_of_states_mass_mₑ": 0.51, "effective_density_of_conduction_states_at_300_K_per_cm3": 9.1e+18, "distance_to_the_next_conduction_band_of_its_spin_eV": 0.98, "hole_mass_mₑ": 13, "hole_masses_by_direction_mₑ": {"along b": 5.5, "at 5° from a": 22, "at 5° from the normal to the ab plane": "over 50"}, "hole_density_of_states_mass_mₑ": 14, "effective_density_of_valence_states_at_300_K_per_cm3": 1.3e+21, "distance_to_the_next_valence_band_of_its_spin_eV": 0.0}, "structure": {"cell": {"a": 5.302, "b": 9.132, "c": 6.496, "beta": 108.48}, "sites": [["K", "4g", 0, 0.1754, 0], ["Ni", "4h", 0, 0.334, 0.5], ["Te", "2c", 0, 0, 0.5], ["O", "4i", 0.2445, 0, 0.3308], ["O", "8j", 0.2193, 0.156, 0.6712]], "relaxed_in": "r²SCAN+U (U = 2.4 eV on Ni)", "starting_structure": "a calculated one from the Alexandria database"}, "ground_state": {"method": "r²SCAN+U", "program": "dft", "energy_above_hull_meV_per_atom": 0, "magnetic_order": "antiferromagnetic"}, "notes_on_the_results": {"notes": ["Holes: 5.55 mₑ along b, 21.9 at 5° from a and 120 at 5° from the normal to the ab plane, with a harmonic mean of 12.8. Their density-of-states mass, with all bands and valleys, is 14.2 mₑ. At the edge's own wavevector, the next band of its spin lies 0.13 eV lower. Among the states within 0.1 eV of the edge, that vertical distance falls to zero.", "The magnetic cell is twice as large as the crystal's primitive cell. That folds the bands, so the next band can be the same one, brought from another wavevector."], "on_the_method": {"known_error": "We have no test on magnets or on bands as narrow as its holes', whose masses depend strongly on the functional and the U, and whose real carriers often hop as small polarons."}}, "run_times": {"this_property": ["r²SCAN+U single point with band energies, 5 runs (22 atoms, 147 k-points, spin-polarised): from 18 s (bands at 57 k-points) to 2.4 min (bands at 320 k-points) on 16 vCPUs, summing to 7.9 min.", "BoltzTraP2, band interpolation and Boltzmann transport (22 atoms, 10 bands, 413 irreducible k-points): 6 s on 4 vCPUs (AMD EPYC).", "Together these used 2.1 vCPU-hours."]}}